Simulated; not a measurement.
{"formula": "C7H8MnN4O3", "space_group": "P-1", "property": "band gap", "method": {"name": "HSE06, without phonons or spin–orbit coupling", "program": "dft", "known_error": "In our tests on eight chalcogenides of divalent manganese, HSE06 missed the measured gap by 0.3 eV on average, and was about 1 eV too narrow in the one oxide."}, "notes": ["The least direct gap is taken within one spin.", "HSE06's band edges were sought on its k-mesh, at points where the ground state's bands lie at or near their edges, and where its own levels pointed to a narrower gap. So a place that symmetry doesn't fix is usually taken from those bands, and is only rough.", "Excitations within a partly filled d shell can absorb light far below this gap.", "Coordinates of k are in the reciprocal axes of the conventional cell.", "The remaining notes are on the crystal's structure and ground state.", "r²SCAN makes azides too stable beside N₂. So an azide can seem stable though the real one would release energy by giving off N₂.", "r²SCAN+rVV10 can choose the wrong magnetic order, or give one to a crystal that really has none."], "structure": {"cell": {"a": 7.264, "b": 7.43, "c": 9.395, "alpha": 82.42, "beta": 72.81, "gamma": 62.15}, "sites": [["Mn", "1a", 0, 0, 0], ["Mn", "1e", 0.5, 0.5, 0], ["C", "2i", 0.0982, 0.7349, 0.5462], ["C", "2i", 0.1114, 0.688, 0.4051], ["C", "2i", 0.2094, 0.647, 0.7817], ["C", "2i", 0.216, 0.5863, 0.6357], ["C", "2i", 0.2451, 0.4895, 0.3496], ["C", "2i", 0.3472, 0.3879, 0.5802], ["C", "2i", 0.3625, 0.3396, 0.4384], ["O", "2i", 0.1336, 0.8353, 0.8052], ["O", "2i", 0.1508, 0.2067, 0.8848], ["O", "2i", 0.2809, 0.5105, 0.8771], ["N", "2i", 0.2636, 0.4433, 0.2033], ["N", "2i", 0.3039, 0.818, 0.0636], ["N", "2i", 0.3497, 0.9087, 0.1312], ["N", "2i", 0.3909, 0.9998, 0.1972], ["H", "2i", -0.0062, 0.8878, 0.5902], ["H", "2i", 0.0164, 0.8034, 0.3376], ["H", "2i", 0.1256, 0.5394, 0.1737], ["H", "2i", 0.1736, 0.3203, 0.9044], ["H", "2i", 0.2966, 0.1122, 0.8312], ["H", "2i", 0.2943, 0.2956, 0.1947], ["H", "2i", 0.4453, 0.2725, 0.6456], ["H", "2i", 0.4675, 0.186, 0.3951]], "relaxed_in": "r²SCAN+rVV10", "starting_structure": "a measured one from the Crystallography Open Database"}, "values": {"band_gap_eV": 3.25, "gap_type": "indirect", "valence_top_at": "zone-boundary point k = (0.5, 0.5, 0)", "conduction_bottom_at": "near k = (−0.3, 0.33, 0.17)", "least_direct_gap_eV": 3.3, "least_direct_gap_at": "zone-boundary point k = (0.5, 0.5, 0)"}, "ground_state": {"method": "r²SCAN+rVV10", "program": "dft", "energy_above_hull_meV_per_atom": 212, "band_gap_eV": 2.08, "magnetic_order": "ferrimagnetic"}, "notes_on_the_results": {"notes": ["Both edges belong to the spin of the negative moments.", "The remaining notes are on the crystal's structure and ground state.", "Its volume ends 6% smaller than in the measured structure from which it began. The calculation leaves out thermal and zero-point expansion."]}, "run_times": {"this_property": ["HSE06 single point with band energies (46 atoms, 18 k-points, bands at 10 k-points, spin-polarised): 1.8 min on 16 vCPUs (AMD EPYC)."]}}